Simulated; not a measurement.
{"formula": "Ti8ON7", "space_group": "Fm-3m", "property": "Raman spectrum", "method": {"name": "harmonic modes at Γ, from force constants by perturbation theory in r²SCAN", "program": "The DFT code, with our own scripts for the modes and their symmetries", "known_error": "In our tests on 8 metals, half of 23 measured Raman lines were met within 2.1%, but three were 13 to 15% off."}, "notes": ["The lines' areas aren't calculated.", "The k-points can move a metal's low modes far: in our tests a denser mesh raised one by half in one metal, and made a large imaginary one real in another."], "caution": "Some of these results are doubtful; see the notes after them.", "structure": {"cell": {"a": 8.483}, "sites": [["Ti", "8c", 0.25, 0.25, 0.25], ["Ti", "24e", 0.2612, 0, 0], ["O", "4a", 0, 0, 0], ["N", "4b", 0.5, 0.5, 0.5], ["N", "24d", 0, 0.25, 0.25]], "relaxed_in": "r²SCAN", "starting_structure": "an ordered model of a disordered alloy, made by putting other elements into a structure from the Materials Project or the Crystallography Open Database and relaxing it with the learned potential PET-OMat"}, "values": {"lines_allowed_by_symmetry": 4, "strongest_line_cm-1": null, "strongest_line_percent_of_area": null, "strongest_line_efficiency_1e-9_per_cm_per_sr": null, "total_efficiency_1e-9_per_cm_per_sr": null, "lines": [{"frequency_cm-1": 193, "symmetry": "T2g", "kinetic_energy_and_motion": "Ti 100%"}, {"frequency_cm-1": 260, "symmetry": "Eg", "kinetic_energy_and_motion": "Ti 100%"}, {"frequency_cm-1": 300, "symmetry": "T2g", "kinetic_energy_and_motion": "Ti 100%"}, {"frequency_cm-1": 368, "symmetry": "A1g", "kinetic_energy_and_motion": "Ti 100%"}], "optical_modes_by_where_symmetry_allows_them": {"Raman": "A1g + Eg + 2T2g", "infrared": "7T1u", "neither Raman nor infrared": "A2u + Eu + T1g + 3T2u"}}, "ground_state": {"method": "r²SCAN", "program": "dft", "energy_above_hull_meV_per_atom": 2, "magnetic_order": "none"}, "notes_on_the_results": {"notes": ["In r²SCAN the crystal has no gap, so any laser would be in resonance.", "A separate calculation of its harmonic spectrum, by frozen waves, found no imaginary mode at its own wavevectors."]}, "run_times": {"this_property": ["r²SCAN DFPT Γ-point phonons with their ground state (16 atoms, 9×9×9 k-mesh): 21 min on 16 vCPUs (AMD EPYC)."]}}